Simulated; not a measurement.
{"material": "amorphous In₄₅Sn₃₄Si₂₁ oxide", "family": "amorphous oxide semiconductors", "design": {"base": "In", "second": "Sn", "second_percent": 34, "third": "Si", "third_percent": 21, "fourth": null, "fourth_percent": 0}, "nominal_atomic_percent": {"In": 16.22, "O": 63.96, "Si": 7.57, "Sn": 12.25}, "method": "One cell of this glass, which learned potentials quenched from the melt and DFT then relaxed. One cell's values scatter about the glass's. Springs kept the hot anions from pairing. So fast a quench leaves more disorder than a real glass has, and the composition may really crystallise or unmix. VASP then calculated the cells in r²SCAN+rVV10 at one k-point, without spin. A cell counts as relaxed if no force is over 0.15 eV/Å. A learned potential proposes how the ions follow a strain or a field, and directions in which it slides are pinned. That can leave one cell's modulus a fifth too high. The moduli are Voigt's averages, an upper bound. Neighbours are counted within 1.32 times the cation's usual distance to its three nearest anions, and their means are over the cations. The mean bond length averages each kind of bond's median. The formation energy is from the elements' crystals and molecules, whose runs had their own cutoff and k-meshes, with no correction. The electrons' responses are plain r²SCAN's. The spectrum is of independent electrons on a finer mesh, with the empty bands raised by HSE06's shift. Tauc's line is fitted where α is 30,000 to 200,000 per cm, and no gap is given where it ends well below the cells' lowest transitions. The index is at 633 nm, from ε∞ in a finite field, with that spectrum's dispersion.", "check_against_measurements": {"summary": "Against measurements on dense films and bulk glasses of oxides and oxynitrides, this method's mean error, and its root-mean-square error in a change, were: density 1% low and 5% (45 cases); Young's modulus 18% low and 21% (29 cases); index 1% high and 3% (34 cases); dielectric constant κ 3% low and 37% (76 cases); Tauc gap 13% low and 23% (31 cases, and 1 with no value). Over amorphous materials of all sorts, they were 1% high and 2% for 50 bond lengths, and 1% high and 13% for 53 coordination numbers. No formation energy or thermal conductivity was compared.", "properties": {"density": {"bar": "met", "least_change_taken_as_resolved": "12%"}, "Young's modulus": {"bar": "missed, with an error in a change of 21% (23% among films), against a bar of 11% and 64% for predicting no change", "least_change_taken_as_resolved": "26%"}, "refractive index": {"bar": "missed, with an error in a change of 4.1% among films, against a bar of 3.5% and 19% for predicting no change", "least_change_taken_as_resolved": "7%"}, "dielectric constant κ": {"bar": "missed, with an error in a change of 37% (45% among films), against a bar of 15% and 90% for predicting no change", "least_change_taken_as_resolved": "57%"}, "mean bond length": {"bar": "missed, with an error in a change of 2.7% among films, against a bar of 2% and 22% for predicting no change", "least_change_taken_as_resolved": "4%"}, "mean coordination number": {"bar": "missed, with an error in a change of 13% (15% among films), against a bar of 10% and 69% for predicting no change", "least_change_taken_as_resolved": "17%"}}}, "atoms_in_the_cell": {"In": 16, "O": 62, "Si": 7, "Sn": 12}, "density_g_per_cm3": 5.789, "youngs_modulus_gpa": 96.445, "mean_coordination": 5.229, "mean_bond_length_angstrom": 2.027, "formation_energy_ev_per_atom": -2.004, "bulk_modulus_gpa": 93.624, "shear_modulus_gpa": 36.303, "failures": [], "structure_from_the_learned_potential": {"cubic_cell_side_angstrom": 10.87, "positions_angstrom": {"In": [[7.312, 3.406, 1.358], [10.756, 3.245, 7.035], [0.155, 7.661, 3.894], [9.754, 7.482, 7.461], [2.095, 3.784, 3.912], [9.066, 9.265, 1.814], [2.132, 8.17, 6.483], [10.178, 1.027, 10.786], [8.341, 10.268, 5.16], [4.384, 3.052, 8.332], [2.065, 3.297, 0.128], [4.778, 6.185, 7.042], [7.72, 4.615, 7.03], [9.837, 4.475, 9.793], [7.684, 6.817, 4.469], [0.018, 1.04, 3.455]], "O": [[2.785, 1.541, 8.008], [4.052, 9.409, 9.297], [8.948, 3.443, 8.189], [1.038, 5.629, 3.034], [5.71, 1.987, 1.407], [8.142, 1.763, 0.286], [7.054, 3.219, 5.358], [0.332, 3.033, 2.937], [0.656, 7.997, 1.774], [4.65, 9.47, 3.509], [4.343, 4.147, 6.58], [1.483, 2.691, 5.675], [3.159, 4.296, 9.506], [4.765, 10.513, 0.793], [2.112, 8.577, 4.191], [0.4, 7.551, 8.812], [9.087, 4.544, 0.849], [6.276, 0.255, 4.938], [9.531, 10.637, 9.356], [6.084, 4.955, 8.416], [6.193, 5.753, 5.455], [5.799, 1.574, 9.284], [2.584, 10.864, 2.681], [2.86, 2.923, 2.054], [9.369, 9.614, 6.92], [5.531, 1.674, 6.927], [3.912, 5.688, 1.344], [0.354, 7.356, 5.919], [3.353, 8.327, 1.861], [8.483, 3.448, 3.12], [6.024, 7.645, 8.222], [3.555, 5.133, 4.157], [8.632, 6.198, 9.129], [0.428, 4.84, 8.283], [1.905, 9.975, 7.525], [0.772, 10.806, 4.913], [0.205, 2.739, 10.282], [8.949, 1.301, 4.526], [1.163, 10.36, 10.448], [7.032, 8.639, 5.107], [5.963, 4.477, 2.792], [9.384, 8.361, 0.072], [7.109, 9.94, 1.617], [6.346, 5.231, 0.463], [6.058, 7.056, 2.441], [10.644, 1.124, 7.317], [10.193, 0.166, 1.764], [8.561, 6.359, 6.312], [5.866, 8.053, 10.573], [2.9, 6.659, 7.744], [3.793, 0.173, 5.6], [4.146, 7.908, 5.959], [3.11, 1.452, 10.664], [9.396, 9.05, 3.809], [5.691, 10.042, 7.447], [4.565, 2.298, 4.333], [7.924, 0.775, 7.461], [9.298, 6.361, 3.282], [1.103, 5.222, 0.262], [2.232, 7.45, 10.517], [9.567, 3.783, 5.412], [6.738, 10.218, 9.442]], "Si": [[9.429, 0.129, 7.823], [3.024, 9.351, 3.13], [8.482, 2.87, 4.648], [6.377, 0.621, 8.022], [5.058, 1.227, 5.422], [5.438, 5.661, 1.805], [5.594, 9.038, 9.024]], "Sn": [[6.552, 0.563, 0.208], [2.154, 6.606, 1.51], [5.193, 4.181, 4.702], [0.438, 8.511, 10.58], [2.705, 10.833, 9.287], [3.829, 1.238, 1.69], [5.413, 8.778, 1.607], [10.095, 4.675, 2.557], [1.857, 5.913, 9.196], [6.768, 6.381, 9.708], [5.249, 9.394, 5.479], [1.806, 0.768, 6.346]]}}, "structure_relaxed_by_dft": {"cubic_cell_side_angstrom": 10.848, "positions_angstrom": {"In": [[7.304, 3.405, 1.355], [10.74, 3.239, 7.026], [0.151, 7.643, 3.893], [9.724, 7.465, 7.451], [2.094, 3.773, 3.906], [9.048, 9.212, 1.812], [2.123, 8.161, 6.472], [10.174, 1.019, 10.766], [8.331, 10.251, 5.15], [4.384, 3.059, 8.327], [2.059, 3.301, 0.136], [4.764, 6.177, 7.018], [7.701, 4.59, 6.994], [9.817, 4.467, 9.773], [7.664, 6.805, 4.452], [0.043, 1.017, 3.438]], "O": [[2.783, 1.552, 8.002], [4.042, 9.385, 9.29], [8.926, 3.433, 8.176], [1.039, 5.629, 3.041], [5.705, 1.988, 1.424], [8.145, 1.759, 0.293], [7.034, 3.196, 5.331], [0.334, 3.023, 2.916], [0.656, 7.999, 1.775], [4.636, 9.463, 3.495], [4.326, 4.134, 6.56], [1.487, 2.684, 5.665], [3.153, 4.305, 9.495], [4.752, 10.499, 0.79], [2.105, 8.553, 4.186], [0.407, 7.546, 8.789], [9.062, 4.56, 0.839], [6.264, 0.268, 4.919], [9.516, 10.585, 9.354], [6.065, 4.934, 8.405], [6.184, 5.74, 5.445], [5.792, 1.575, 9.28], [2.558, 0.005, 2.675], [2.859, 2.926, 2.06], [9.349, 9.586, 6.908], [5.515, 1.67, 6.924], [3.898, 5.674, 1.326], [0.342, 7.345, 5.913], [3.343, 8.309, 1.854], [8.479, 3.451, 3.104], [6.016, 7.624, 8.2], [3.543, 5.145, 4.14], [8.624, 6.194, 9.11], [0.423, 4.845, 8.259], [1.903, 9.955, 7.531], [0.76, 10.767, 4.924], [0.211, 2.737, 10.246], [8.946, 1.292, 4.498], [1.163, 10.343, 10.433], [7.015, 8.627, 5.084], [5.952, 4.47, 2.788], [9.359, 8.281, 0.076], [7.1, 9.916, 1.614], [6.331, 5.22, 0.455], [6.04, 7.045, 2.438], [10.633, 1.119, 7.323], [10.172, 0.14, 1.758], [8.547, 6.339, 6.289], [5.862, 8.039, 10.549], [2.878, 6.623, 7.7], [3.774, 0.178, 5.591], [4.136, 7.898, 5.944], [3.096, 1.454, 10.657], [9.385, 9.035, 3.808], [5.678, 10.016, 7.433], [4.537, 2.296, 4.316], [7.916, 0.771, 7.45], [9.275, 6.353, 3.26], [1.077, 5.221, 0.278], [2.237, 7.433, 10.497], [9.554, 3.771, 5.403], [6.726, 10.203, 9.422]], "Si": [[9.416, 0.117, 7.819], [3.005, 9.337, 3.121], [8.472, 2.857, 4.627], [6.369, 0.617, 8.016], [5.043, 1.234, 5.412], [5.424, 5.647, 1.796], [5.585, 9.021, 8.996]], "Sn": [[6.55, 0.567, 0.219], [2.148, 6.598, 1.511], [5.174, 4.178, 4.687], [0.432, 8.497, 10.558], [2.709, 10.817, 9.275], [3.829, 1.244, 1.697], [5.399, 8.764, 1.6], [10.085, 4.673, 2.535], [1.85, 5.909, 9.175], [6.76, 6.366, 9.683], [5.237, 9.383, 5.461], [1.798, 0.765, 6.347]]}}, "run_times": ["melt and quench on the learned potential PET-MAD-S 1.6 (with VASP's single points, to correct its pressure), 6 runs (97 to 100 atoms): 1,952 to 5,419 s each on 16 vCPUs (AMD EPYC, Intel Xeon).", "r²SCAN+rVV10 relaxation in VASP, 6 runs (97 to 100 atoms): 499 to 2,150 s each on 16 vCPUs (AMD EPYC, Intel Xeon).", "r²SCAN response to a field in VASP, 4 runs (97 to 100 atoms): 1,497 to 2,908 s each on 16 vCPUs (AMD EPYC, Intel Xeon).", "r²SCAN+rVV10 force constants in VASP, 4 runs (97 to 100 atoms): 668 to 1,601 s each on 16 vCPUs (AMD EPYC, Intel Xeon).", "r²SCAN+rVV10 elastic constants in VASP, 6 runs (97 to 100 atoms): 1,218 to 1,714 s each on 16 vCPUs (AMD EPYC, Intel Xeon).", "HSE06 levels in VASP, 4 runs (97 to 100 atoms): 207 to 379 s each on 16 vCPUs (AMD EPYC).", "r²SCAN optical spectrum in VASP, 4 runs (97 to 100 atoms): 1,974 to 2,456 s each on 16 vCPUs (AMD EPYC)."]}